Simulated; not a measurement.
{"formula": "Na5TlSn3", "space_group": "P2_1/c", "property": "refractive index and optical absorption", "method": {"name": "r²SCAN with spin–orbit coupling, by independent particles, with the shift that would give HSE06's gap without the coupling, and without excitons, local fields or phonons", "program": "dft", "known_error": "In our tests it missed 15 measured gaps of compounds of Tl, Pb or Bi by 0.4 eV on average, mostly too low, and eight refractive indices were 4% too high."}, "notes": ["Each transition is smeared by 0.1 eV, which limits how well an onset is placed."], "caution": "The crystal's structure or ground state is in some doubt; see the notes after the results.", "structure": {"cell": {"a": 7.251, "b": 13.686, "c": 11.357, "beta": 105.07}, "sites": [["Na", "4e", 0.0428, 0.088, 0.3451], ["Na", "4e", 0.0685, 0.1919, 0.0302], ["Na", "4e", 0.3386, 0.5544, 0.6595], ["Na", "4e", 0.38, 0.6096, 0.0259], ["Na", "4e", 0.4369, 0.6852, 0.3723], ["Tl", "4e", 0.223, 0.024, 0.8868], ["Sn", "4e", 0.0572, 0.6685, 0.7836], ["Sn", "4e", 0.2683, 0.0884, 0.6315], ["Sn", "4e", 0.3402, 0.2338, 0.825]], "relaxed_in": "r²SCAN", "starting_structure": "a calculated one from the Materials Project"}, "values": {"refractive_index_at_long_wavelengths": 4.26, "electronic_permittivity": 18.1, "refractive_index_at_589_nm": 3.62, "refractive_index_at_589_nm_by_polarisation": {"along c": 3.43, "along b": 3.41, "perpendicular to the bc plane": 4.03}, "birefringence_at_long_wavelengths": 0.354, "birefringence_at_589_nm": 0.616, "abbe_number": null, "onset_of_direct_absorption_at_1_per_μm_eV": 0.65, "onset_above_band_gap_eV": 0.19, "onset_of_direct_absorption_at_10_per_μm_eV": 1.08, "direct_absorption_at_589_nm_per_μm": 64, "efficiency_of_an_ideal_solar_cell_0.5_μm_thick_by_direct_absorption_percent": 11.7}, "ground_state": {"method": "r²SCAN", "program": "dft", "energy_above_hull_meV_per_atom": 0, "magnetic_order": "none"}, "notes_on_the_results": {"notes": ["Every transition is moved up by 0.04 eV, which without the coupling would make the least direct gap 0.58 eV, as in HSE06. The coupling narrows r²SCAN's least direct gap by 0.01 eV, to 0.53 eV, which the shift makes 0.57 eV. It narrows r²SCAN's band gap by 0.01 eV, and the same change turns the 0.47 eV in HSE06 into 0.47 eV.", "Some polarisation reaches 1 per μm at 0.59 eV, and at 0.85 eV all of them do, a spread of 0.26 eV. The first polarisation lies along b and the last at 33° from a, 90° apart.", "Up to 8 eV, the mean ε₂, smoothed by 0.1 eV, has a peak of 23 at 1.9 eV.", "Light of 589 nm lies above the direct gap, so the index there is the real part of a complex one, which we haven't tested and which can change fast with the wavelength. The mean index doesn't rise from 656 nm to 486, where it is 4.16 and 2.92, so it has no Abbe number.", "Sunlight (AM1.5G) offers 66.8 mA/cm² above the band gap of 0.47 eV, of which a film 500 nm thick on a mirror, with no reflection at its front, absorbs 60.2 by direct transitions. With only the radiative loss of a perfect absorber with that gap, a film's efficiency would be 11.7%.", "Without the coupling, by the same functional and shift, absorption would reach 1 per μm at 0.66 eV, which is 0.19 eV above its band gap of 0.47 eV; the spread between polarisations would be 0.29 eV; at 589 nm the absorption would be 68 per μm and the index 3.77; a film's efficiency would be 11.9%.", "The onsets share the error of HSE06's gap. In our tests on 27 semiconductors to which it gave under 1 eV, HSE06 missed the measured gap by 0.2 eV on average.", "The remaining notes are on the crystal's structure and ground state.", "The ground state's band edges weren't searched for again with spin–orbit coupling, so its gap with that may be too wide.", "In r²SCAN, a gap as narrow as this crystal's is often half the real one, or less."]}, "run_times": {"this_property": ["r²SCAN single point (36 atoms, 12 k-points): 11 s on 16 vCPUs (AMD EPYC).", "HSE06 single point with band energies (36 atoms, 6 k-points, bands at 12 k-points): 78 s on 32 vCPUs (AMD EPYC).", "r²SCAN+SOC single point with band energies (36 atoms, 20 k-points, with a search for the band edges over many further k-points): 74 s on 16 vCPUs (AMD EPYC).", "r²SCAN+SOC ground state and band symmetries (36 atoms, 32 k-points): 21 min on 16 vCPUs (AMD EPYC).", "r²SCAN+SOC single point with independent-particle optics (36 atoms, 12 k-points, 96-point k-mesh for the optics, 778 bands): 13 min on 16 vCPUs (AMD EPYC).", "r²SCAN single point with independent-particle optics, 2 runs (36 atoms, 389 bands): 1.8 min (12 k-points, 96-point k-mesh for the optics) and 2.1 min (36 k-points, 18-point k-mesh for the optics, k·p interpolation between the k-points) on 16 vCPUs (AMD EPYC).", "Together these used 11 vCPU-hours."]}}